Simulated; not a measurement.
{"formula": "CaYCuTeSe2", "space_group": "Cmcm", "property": "point defect", "of": {"defect": "N on Te's site"}, "method": {"name": "r²SCAN+rVV10 supercell at one k-point, searched from several starting structures in PBEsol, corrected for its size, and set against HSE06's band edges", "program": "VASP 6.6.1, with our DFT code for the band edges and the permittivity, and pydefect 0.10.1 for the correction", "known_error": "Twenty-four acceptors' levels were 0.26 eV from measured ones on average, and mostly too deep; formation energies were 0.5 eV off for Schottky and Frenkel pairs, nearly all in halides, and a like calculation of neutral oxygen vacancies was 0.8 eV off."}, "notes": ["Charges from +1 to −1 were calculated, in a supercell of 60 atoms whose images lie 11.1 Å apart. There, at one mean-value k-point, away from Γ, VASP relaxed nine defect structures with PBEsol, and then, with r²SCAN+rVV10, the best at each charge that the defect held. A relaxation stops, often at its first step in the second functional, once it is predicted to gain under 4 meV more in the first or 8 meV in the second, and that gain is counted. One that runs out of steps may have up to 50 meV left. The size correction (after Kumagai and Oba) uses a static permittivity of 13.1 to 17.3 by axis.", "N₂ is taken as no richer than at 1000 K and 1 bar, and all else is at 0 K.", "The remaining notes are on the crystal's structure and ground state.", "r²SCAN+rVV10 puts Cu's and Ag's filled d levels too high, so such a compound's gap is typically 0.6 to 1.1 eV too narrow, and can close."], "caution": "Some of these results are doubtful; see the notes after them.", "structure": {"cell": {"a": 4.034, "b": 13.549, "c": 11.07}, "sites": [["Ca", "4c", 0, 0.2187, 0.25], ["Y", "4a", 0, 0, 0], ["Cu", "4c", 0, 0.5242, 0.25], ["Te", "4c", 0, 0.9013, 0.25], ["Se", "8f", 0, 0.3648, 0.5766]], "relaxed_in": "r²SCAN+rVV10", "starting_structure": "a calculated one from the Open Quantum Materials Database"}, "values": {"host_band_gap_eV": 1.47, "stable_charges": [0, -1], "transition_levels": [{"charges": "0/-1", "above_valence_band_eV": 0.25, "below_conduction_band_eV": 1.21}], "formation_energy_with_fermi_level_at_valence_band_top_eV": {"0": 3.43, "-1": 3.68}, "formation_energy_with_fermi_level_in_mid_gap_eV": 2.95, "growth_for_these_energies": {"favours_the_defect": "most", "chemical_potentials_from_elements_at_0_K_eV": {"N": -1.03, "Te": -0.19}, "in_equilibrium_with": ["the phases into which the crystal would decompose, in its place", "elemental Cu", "N₂ gas at 1000 K and 1 bar", "solid Cu₇Te₄ from OQMD"]}, "unpaired_electrons": {"0": 1, "-1": 0}}, "ground_state": {"method": "r²SCAN+rVV10", "program": "our DFT code", "energy_above_hull_meV_per_atom": 41, "magnetic_order": "none"}, "notes_on_the_results": {"notes": ["Aligned by the mean electrostatic potential, HSE06's valence-band top lies 0.36 eV below r²SCAN+rVV10's, and its conduction-band bottom 0.11 eV above r²SCAN+rVV10's, whose gap is 1.00 eV with the supercell's settings. These values leave out spin–orbit coupling, which narrows the ground state's gap by 0.07 eV. Unless it is said below, a deep level stays put while those edges move, so its depth changes by that edge's shift.", "At a charge of −1, it has 2 Cu at 2.06 Å and 2 Y at 2.24 Å, where Te had 2 Cu at 2.62 Å, 2 Y at 3.07 Å and 2 Ca at 3.19 Å (of which 2 Ca are now 3.78 Å away), and lies 0.7 Å off the site. At a charge of 0, with one unpaired electron and 75% of the atoms' spin on one N and two Cu, it has 2 Cu at 1.95 Å and 2 Y at 2.36 Å, where Te had 2 Cu at 2.62 Å, 2 Y at 3.07 Å and 2 Ca at 3.19 Å (of which 2 Ca are now 4.07 Å away), and lies 1.0 Å off the site.", "These energies put the crystal 41 meV per atom above its competing phases of other formulas, so it is taken as level with them, which narrows the chemical potentials' range or fixes them.", "The following capture's numbers are only for information, and aren't settled, since its level may in truth be shallow. At a charge of 0 the defect can capture an electron from the conduction-band bottom, which frees 1.21 eV. The atoms then move, by 3.0 amu^½ Å in mass-weighted distance, and give 0.47 eV to phonons, so the emission peaks at 0.75 eV. Of that relaxation, 0.13 eV is the correction for the cell's size, mostly for the ions' polarisation beyond it. The motion and its forces are only those within the cell. By the forces that set off that motion, the phonons' mean energy is 21 meV, and so the Huang–Rhys factor is 22. That makes the band 0.23 eV wide at half its height in the cold, and 0.38 eV at 300 K. The two states' parabolas cross 0.30 eV up, which is the classical barrier to capture without light. Any error in HSE06's gap passes into these energies.", "The depth of the level (0/−1) is nearly all the valence-band top's move to HSE06's and the size correction, so it may in truth be shallow. Only the nearest neighbours are listed, so longer bonds may be left out."]}, "run_times": {"this_property": ["Our DFT code, r²SCAN single point, 2 runs (12 atoms): 12 s (40 k-points) and 36 s (144 k-points) on 4 vCPUs (AMD EPYC).", "Our DFT code, r²SCAN single point with band energies, 2 runs (12 atoms, 40 k-points): 16 s (bands at 4 k-points) and 27 s (bands at 52 k-points) on 4 vCPUs (AMD EPYC).", "Our DFT code, HSE06 single point with band energies (12 atoms, 81 k-points, bands at 1 k-point): 2.6 min on 16 vCPUs (AMD EPYC).", "Our DFT code, r²SCAN single point with band energies (12 atoms, 96 k-points, bands at 4 k-points): 21 s on 4 vCPUs (Intel Xeon).", "Our DFT code, r²SCAN DFPT Γ-point phonons, permittivity and Born charges with their ground state (12 atoms, 96 k-points, further k-points of its own for the field's response): 2.7 min on 16 vCPUs (Intel Xeon).", "pydefect, finite-size charge corrections, 17 runs: 2 to 3 s each on 4 vCPUs (AMD EPYC), summing to 42 s.", "Its runs, timed or not, include those on the perfect crystal, and any on an element, but not those behind its hull of competing phases."]}}